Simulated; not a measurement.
{"material": "amorphous Si₇₂Ba₁₉Mg₉ oxynitride with 59% N", "family": "silicate glasses and oxynitrides", "design": {"base": "Si", "second": "Ba", "second_percent": 19, "third": "Mg", "third_percent": 9, "fourth": null, "fourth_percent": 0, "nitrogen": 59}, "nominal_atomic_percent": {"Ba": 8.16, "Mg": 3.87, "N": 33.66, "O": 23.39, "Si": 30.93}, "method": "One cell of this glass, which learned potentials quenched from the melt and DFT then relaxed. One cell's values scatter about the glass's. Springs kept the hot anions from pairing. So fast a quench leaves more disorder than a real glass has, and the composition may really crystallise or unmix. VASP then calculated the cells in r²SCAN+rVV10 at one k-point, without spin. A cell counts as relaxed if no force is over 0.15 eV/Å. A learned potential proposes how the ions follow a strain or a field, and directions in which it slides are pinned. That can leave one cell's modulus a fifth too high. The moduli are Voigt's averages, an upper bound. Neighbours are counted within 1.32 times the cation's usual distance to its three nearest anions, and their means are over the cations. The mean bond length averages each kind of bond's median. The formation energy is from the elements' crystals and molecules, whose runs had their own cutoff and k-meshes, with no correction. The electrons' responses are plain r²SCAN's. The spectrum is of independent electrons on a finer mesh, with the empty bands raised by HSE06's shift. Tauc's line is fitted where α is 30,000 to 200,000 per cm, and no gap is given where it ends well below the cells' lowest transitions. The index is at 633 nm, from ε∞ in a finite field, with that spectrum's dispersion.", "check_against_measurements": {"summary": "Against measurements on dense films and bulk glasses of oxides and oxynitrides, this method's mean error, and its root-mean-square error in a change, were: density 1% low and 5% (45 cases); Young's modulus 18% low and 21% (29 cases); index 1% high and 3% (34 cases); dielectric constant κ 3% low and 37% (76 cases); Tauc gap 13% low and 23% (31 cases, and 1 with no value). Over amorphous materials of all sorts, they were 1% high and 2% for 50 bond lengths, and 1% high and 13% for 53 coordination numbers. No formation energy or thermal conductivity was compared.", "properties": {"density": {"bar": "met", "least_change_taken_as_resolved": "12%"}, "Young's modulus": {"bar": "missed, with an error in a change of 21% (23% among films), against a bar of 11% and 64% for predicting no change", "least_change_taken_as_resolved": "26%"}, "refractive index": {"bar": "missed, with an error in a change of 4.1% among films, against a bar of 3.5% and 19% for predicting no change", "least_change_taken_as_resolved": "7%"}, "dielectric constant κ": {"bar": "missed, with an error in a change of 37% (45% among films), against a bar of 15% and 90% for predicting no change", "least_change_taken_as_resolved": "45%"}, "Tauc gap": {"bar": "missed, with an error in a change of 23%, against a bar of 9% and 39% for predicting no change", "least_change_taken_as_resolved": "26%"}, "mean bond length": {"bar": "missed, with an error in a change of 2.7% among films, against a bar of 2% and 22% for predicting no change", "least_change_taken_as_resolved": "4%"}, "mean coordination number": {"bar": "missed, with an error in a change of 13% (15% among films), against a bar of 10% and 69% for predicting no change", "least_change_taken_as_resolved": "17%"}}}, "atoms_in_the_cell": {"Ba": 8, "Mg": 4, "N": 34, "O": 23, "Si": 31}, "density_g_per_cm3": 3.348, "youngs_modulus_gpa": 87.934, "mean_coordination": 4.651, "mean_bond_length_angstrom": 2.088, "formation_energy_ev_per_atom": -1.876, "static_dielectric_constant": 8.884, "refractive_index": 1.821, "tauc_gap_ev": 4.301, "bulk_modulus_gpa": 63.995, "shear_modulus_gpa": 34.593, "electronic_dielectric_constant": 3.224, "hse06_gap_between_levels_at_gamma_ev": 3.415, "failures": [], "structure_from_the_learned_potential": {"cubic_cell_side_angstrom": 11.331, "positions_angstrom": {"Ba": [[5.586, 0.381, 0.5], [5.831, 2.533, 8.534], [7.239, 7.643, 6.188], [10.691, 9.515, 3.294], [2.297, 9.463, 8.918], [7.313, 4.202, 1.787], [2.203, 0.286, 4.746], [9.077, 9.576, 9.396]], "Mg": [[2.051, 5.596, 0.419], [3.841, 5.588, 6.906], [10.177, 4.299, 10.031], [9.842, 2.128, 4.845]], "N": [[2.318, 7.81, 5.412], [3.685, 1.92, 10.317], [1.303, 0.825, 0.066], [11.235, 4.912, 5.792], [11.29, 9.701, 11.032], [9.211, 3.233, 6.504], [3.457, 0.963, 2.015], [0.693, 6.612, 3.578], [3.672, 6.044, 3.461], [7.963, 7.836, 0.155], [5.034, 4.256, 5.71], [5.179, 8.316, 4.399], [9.96, 5.408, 8.3], [3.774, 10.008, 6.277], [9.249, 10.108, 6.677], [0.753, 9.955, 6.456], [4.142, 8.642, 2.168], [1.037, 2.868, 9.335], [3.933, 2.997, 3.823], [1.682, 10.116, 2.198], [4.814, 1.331, 6.159], [10.059, 2.67, 2.878], [10.492, 7.359, 1.317], [6.488, 10.298, 6.764], [6.162, 6.623, 2.21], [0.386, 4.733, 1.524], [7.774, 1.008, 2.267], [1.859, 7.698, 0.47], [10.464, 7.365, 10.18], [3.21, 4.686, 10.3], [2.233, 4.786, 7.688], [2.384, 4.945, 5.123], [10.713, 1.04, 7.575], [0.714, 7.56, 7.889]], "O": [[9.757, 5.811, 3.356], [5.692, 11.049, 3.626], [3.223, 10.194, 0.214], [10.802, 0.424, 4.976], [9.051, 5.913, 5.714], [1.278, 2.608, 6.493], [10.333, 0.289, 1.507], [7.996, 1.082, 7.471], [9.059, 5.247, 0.047], [10.792, 7.74, 5.44], [10.091, 0.531, 10.296], [5.638, 3.421, 11.236], [3.314, 3.641, 1.285], [0.731, 5.452, 9.87], [9.106, 2.672, 9.201], [7.999, 0.415, 4.915], [1.461, 2.557, 2.862], [9.093, 2.381, 0.419], [7.448, 0.815, 10.171], [1.89, 0.718, 8.583], [4.624, 7.349, 6.833], [6.42, 2.288, 4.16], [6.707, 9.285, 2.16]], "Si": [[5.069, 11.023, 6.348], [9.778, 4.813, 6.741], [9.311, 2.048, 7.637], [7.921, 11.082, 6.46], [1.918, 4.424, 9.257], [2.374, 11.329, 1.198], [2.651, 8.972, 1.314], [10.72, 10.932, 6.426], [3.105, 2.51, 2.439], [11.154, 11.276, 0.097], [3.939, 8.403, 5.774], [0.855, 1.847, 7.906], [4.021, 3.429, 11.087], [2.07, 1.6, 10.048], [9.292, 1.532, 1.865], [5.359, 9.513, 3.148], [0.773, 8.267, 6.359], [8.826, 1.543, 10.382], [10.57, 6.19, 4.81], [4.778, 7.209, 3.002], [11.139, 6.524, 8.824], [6.991, 0.827, 3.7], [5.092, 2.62, 5.099], [0.157, 3.354, 2.38], [0.204, 8.104, 0.093], [11.04, 6.093, 2.319], [2.165, 6.468, 4.33], [6.973, 7.828, 1.434], [1.398, 4.303, 6.327], [3.877, 4.578, 4.448], [9.335, 6.834, 0.063]]}}, "structure_relaxed_by_dft": {"cubic_cell_side_angstrom": 11.301, "positions_angstrom": {"Ba": [[5.578, 0.41, 0.529], [5.872, 2.548, 8.528], [7.225, 7.652, 6.185], [10.605, 9.533, 3.311], [2.318, 9.422, 8.897], [7.316, 4.184, 1.815], [2.244, 0.273, 4.732], [9.002, 9.606, 9.382]], "Mg": [[2.032, 5.623, 0.344], [3.86, 5.522, 6.958], [10.159, 4.298, 10.005], [10.274, 2.424, 4.932]], "N": [[2.311, 7.77, 5.358], [3.671, 1.921, 10.293], [1.28, 0.861, 0.09], [11.172, 4.788, 5.672], [11.247, 9.707, 10.961], [9.146, 3.24, 6.482], [3.421, 0.979, 2.016], [0.708, 6.507, 3.531], [3.727, 6.003, 3.491], [7.926, 7.858, 0.122], [5.03, 4.193, 5.784], [5.166, 8.333, 4.395], [9.983, 5.38, 8.245], [3.735, 9.939, 6.309], [9.206, 10.044, 6.701], [0.72, 9.945, 6.347], [4.123, 8.596, 2.151], [1.009, 2.865, 9.313], [4.039, 2.966, 3.815], [1.666, 10.087, 2.182], [4.776, 1.275, 6.216], [10.109, 2.69, 2.872], [10.452, 7.375, 1.29], [6.415, 10.233, 7.039], [6.198, 6.623, 2.234], [0.368, 4.735, 1.398], [7.748, 1.043, 2.309], [1.842, 7.701, 0.429], [10.425, 7.375, 10.114], [3.214, 4.676, 10.238], [2.176, 4.766, 7.64], [2.388, 4.87, 5.078], [10.638, 1.024, 7.573], [0.736, 7.56, 7.836]], "O": [[9.72, 5.795, 3.283], [5.544, 11.081, 3.491], [3.216, 10.189, 0.207], [10.695, 0.492, 4.965], [9.036, 5.907, 5.669], [1.204, 2.568, 6.457], [10.291, 0.29, 1.52], [7.931, 1.084, 7.359], [9.004, 5.26, 0.008], [10.782, 7.685, 5.377], [10.065, 0.575, 10.277], [5.655, 3.405, 11.183], [3.366, 3.663, 1.285], [0.748, 5.471, 9.836], [9.029, 2.674, 9.163], [7.754, 11.257, 4.865], [1.521, 2.676, 2.903], [9.05, 2.396, 0.448], [7.428, 0.801, 10.147], [1.86, 0.705, 8.57], [4.617, 7.285, 6.798], [6.505, 2.203, 4.339], [6.685, 9.285, 2.154]], "Si": [[5.021, 10.949, 6.502], [9.738, 4.797, 6.698], [9.239, 2.037, 7.587], [7.83, 10.962, 6.492], [1.902, 4.414, 9.218], [2.353, 0.015, 1.199], [2.643, 8.951, 1.295], [10.643, 10.913, 6.386], [3.148, 2.534, 2.446], [11.113, 11.27, 0.102], [3.927, 8.354, 5.755], [0.804, 1.822, 7.906], [4.03, 3.43, 11.045], [2.058, 1.604, 10.031], [9.277, 1.55, 1.916], [5.31, 9.508, 3.123], [0.773, 8.252, 6.3], [8.79, 1.567, 10.373], [10.545, 6.144, 4.735], [4.797, 7.187, 3.01], [11.125, 6.533, 8.776], [6.948, 0.756, 3.722], [5.121, 2.559, 5.163], [0.205, 3.378, 2.304], [0.188, 8.116, 0.065], [11.011, 6.082, 2.244], [2.184, 6.406, 4.297], [6.964, 7.834, 1.425], [1.382, 4.264, 6.275], [3.923, 4.536, 4.476], [9.299, 6.846, 0.03]]}}, "run_times": ["melt and quench on the learned potential PET-MAD-S 1.6 (with VASP's single points, to correct its pressure), 6 runs (100 to 103 atoms): 3,896 to 6,998 s each on 4 vCPUs (AMD EPYC, Intel Xeon).", "r²SCAN+rVV10 relaxation in VASP, 6 runs (100 to 103 atoms): 322 to 910 s each on 16 vCPUs (AMD EPYC, Intel Xeon).", "r²SCAN response to a field in VASP, 4 runs (100 to 103 atoms): 1,116 to 1,883 s each on 16 vCPUs (AMD EPYC).", "r²SCAN+rVV10 force constants in VASP, 4 runs (100 to 103 atoms): 482 to 698 s each on 16 vCPUs (AMD EPYC, Intel Xeon).", "r²SCAN+rVV10 elastic constants in VASP, 6 runs (100 to 103 atoms): 784 to 1,155 s each on 16 vCPUs (AMD EPYC, Intel Xeon).", "HSE06 levels in VASP, 4 runs (100 to 103 atoms): 154 to 244 s each on 16 vCPUs (AMD EPYC).", "r²SCAN optical spectrum in VASP, 4 runs (100 to 103 atoms): 554 to 765 s each on 16 vCPUs (AMD EPYC, Intel Xeon).", "r²SCAN response to a field in VASP (again, by damped steps, as the Born charges had missed their sum rule) (102 atoms): 2,463 s on 16 vCPUs (AMD EPYC)."]}